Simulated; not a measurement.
{"formula": "Sc13Co2", "space_group": "P-1", "property": "electric field gradients and quadrupole couplings", "method": {"name": "r²SCAN", "program": "dft", "known_error": "In our tests on 74 crystals, none a known magnet or with a U, 83 quadrupole couplings lay typically 10% from the measured ones, but small ones can be far off, and in four salts with nearly degenerate d orbitals Fe's Mössbauer splittings were mostly 1.6 to 3 times too large."}, "notes": ["The gradients are for atoms at rest. Vzz is the tensor's principal value of largest size. A coupling is the size of eQVzz/h, for the isotope's tabulated quadrupole moment Q (Stone, IAEA, INDC(NDS)-0833, 2021). A site's number counts its element's sites in the structure's order.", "The gradients are those of the magnetic state, whose order, uneven filling of the orbitals or slight distortion can give a site a gradient or an asymmetry that the structure's symmetry forbids. Where it makes a site's atoms differ, the largest is given. An NQR line leaves out the hyperfine field of that order, which would split it.", "The remaining notes are on the crystal's structure and ground state.", "r²SCAN puts the magnetic metals Cr, Fe and Co too low in energy beside many of their compounds, so one that has been made can seem unstable, most of all where that element is among its competing phases.", "r²SCAN can give a metal moments that are too large, or that the real one lacks, and can choose the wrong order."], "caution": "Some of these results are doubtful; see the notes after them.", "values": {"sites": {"Sc1": {"Vzz_1e21_V_per_m2": -6.89, "asymmetry": 0.04, "Vzz_axis": "towards a neighbouring Co", "isotope": "45Sc", "quadrupole_coupling_size_MHz": 36.6, "highest_NQR_line_MHz": 7.85}, "Sc2": {"Vzz_1e21_V_per_m2": -2.33, "asymmetry": 0.77, "Vzz_axis": "at 14° to its shortest bond (to Co)", "isotope": "45Sc", "quadrupole_coupling_size_MHz": 12.4, "highest_NQR_line_MHz": 2.49}, "Sc3": {"Vzz_1e21_V_per_m2": 2.73, "asymmetry": 0.87, "Vzz_axis": "at 89° to its shortest bond (to Co)", "isotope": "45Sc", "quadrupole_coupling_size_MHz": 14.5, "highest_NQR_line_MHz": 2.85}, "Sc4": {"Vzz_1e21_V_per_m2": 1.34, "asymmetry": 0.9, "Vzz_axis": "towards a neighbouring Sc", "isotope": "45Sc", "quadrupole_coupling_size_MHz": 7.15, "highest_NQR_line_MHz": 1.4}, "Sc5": {"Vzz_1e21_V_per_m2": -2.5, "asymmetry": 0.13, "Vzz_axis": "towards a neighbouring Co", "isotope": "45Sc", "quadrupole_coupling_size_MHz": 13.3, "highest_NQR_line_MHz": 2.85}, "Sc6": {"Vzz_1e21_V_per_m2": -2.79, "asymmetry": 0.55, "Vzz_axis": "at 12° to its shortest bond (to Co)", "isotope": "45Sc", "quadrupole_coupling_size_MHz": 14.8, "highest_NQR_line_MHz": 3.08}, "Sc7": {"Vzz_1e21_V_per_m2": -2.95, "asymmetry": 0.49, "Vzz_axis": "at 26° to its shortest bond (to Co)", "isotope": "45Sc", "quadrupole_coupling_size_MHz": 15.7, "highest_NQR_line_MHz": 3.28}, "Co": {"Vzz_1e21_V_per_m2": -1.72, "asymmetry": 0.77, "isotope": "59Co", "quadrupole_coupling_size_MHz": 17.5, "highest_NQR_line_MHz": 3.51}}}, "structure": {"cell": {"a": 5.783, "b": 7.466, "c": 8.873, "alpha": 65.12, "beta": 88.86, "gamma": 82.34}, "sites": [["Sc", "1a", 0, 0, 0], ["Sc", "2i", 0.055, 0.5178, 0.3161], ["Sc", "2i", 0.17, 0.0655, 0.6095], ["Sc", "2i", 0.2292, 0.6167, 0.939], ["Sc", "2i", 0.3088, 0.1568, 0.2278], ["Sc", "2i", 0.4118, 0.6725, 0.5596], ["Sc", "2i", 0.4411, 0.2309, 0.8517], ["Co", "2i", 0.1977, 0.8284, 0.2845]], "relaxed_in": "r²SCAN", "starting_structure": "a calculated one from the Alexandria database"}, "ground_state": {"method": "r²SCAN", "program": "dft", "energy_above_hull_meV_per_atom": 71, "magnetic_order": "antiferromagnetic"}, "notes_on_the_results": {"notes": ["At Co, a coarser mesh of k-points may change the gradient by up to a quarter, or by 0.04 × 10²¹ V/m² where it is small.", "Where the asymmetry is near 1, Vzz's sign and axis say little."]}, "run_times": {"this_property": ["r²SCAN single point with electric field gradients, 2 runs (30 atoms, spin-polarised): 5.3 min (84 k-points) and 16 min (168 k-points) on 16 vCPUs (Intel Xeon)."]}}